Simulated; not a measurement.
{"formula": "Y2Au5Ga3", "space_group": "Cmc2_1", "property": "Bader charges", "method": {"name": "r²SCAN, with Bader's analysis of the density", "program": "our DFT code", "known_error": "In our tests on over 100 crystals, our DFT code's and VASP's mean charges of an element differed by 0.01 e in the median, and by about 0.3 e at most, in perchlorates, where our DFT code's match a calculation with all the electrons."}, "notes": ["Sites are numbered by element in the order of the structure's list, and are given only where an element's atoms differ by 0.05 e or more.", "A Bader charge is not an oxidation state: in a salt it's usually smaller, and in an alloy it also counts how the atoms share the space.", "Our own script averages the atoms' charges, and gives any maximum of the density on a bond between two like atoms of a non-metal or metalloid to those atoms.", "Electrons between the atoms, as in an electride, count as an atom's unless the density has a maximum there.", "The values leave out spin–orbit coupling."], "values": {"mean_charges_e": {"Y": 1.79, "Au": -0.91, "Ga": 0.32}, "charges_of_unlike_sites_e": {"Au1": -1.0, "Au2": -0.78, "Au3": -0.9, "Au4": -0.54, "Au5": -1.34, "Ga1": 0.2, "Ga2": 0.55, "Ga3": 0.21}, "mean_basin_volumes_Å3": {"Y": 15.2, "Au": 23.6, "Ga": 14.8}}, "structure": {"cell": {"a": 4.447, "b": 24.501, "c": 7.069}, "sites": [["Y", "4a", 0, 0.0184, 0], ["Y", "4a", 0, 0.3248, 0.011], ["Au", "4a", 0, 0.1059, 0.3052], ["Au", "4a", 0, 0.1987, 0.8284], ["Au", "4a", 0, 0.2172, 0.2394], ["Au", "4a", 0, 0.3807, 0.5171], ["Au", "4a", 0, 0.4502, 0.1962], ["Ga", "4a", 0, 0.1031, 0.6829], ["Ga", "4a", 0, 0.2742, 0.5415], ["Ga", "4a", 0, 0.4485, 0.8087]], "relaxed_in": "r²SCAN", "starting_structure": "a calculated one from the Alexandria database"}, "ground_state": {"method": "r²SCAN", "program": "our DFT code", "energy_above_hull_meV_per_atom": 16, "magnetic_order": "none"}, "run_times": {"this_property": ["Our DFT code, r²SCAN single point with Bader charges (20 atoms, 288 k-points): 70 s on 16 vCPUs (Intel Xeon)."]}}